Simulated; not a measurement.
{"formula": "La2NiCu3Sn4", "space_group": "P-4m2", "property": "Bader charges", "method": {"name": "r²SCAN, with Bader's analysis of the density", "program": "our DFT code", "known_error": "In our tests on over 100 crystals, our DFT code's and VASP's mean charges of an element differed by 0.01 e in the median, and by about 0.3 e at most, in perchlorates, where our DFT code's match a calculation with all the electrons."}, "notes": ["Sites are numbered by element in the order of the structure's list, and are given only where an element's atoms differ by 0.05 e or more.", "A Bader charge is not an oxidation state: in a salt it's usually smaller, and in an alloy it also counts how the atoms share the space.", "Our own script averages the atoms' charges, and gives any maximum of the density on a bond between two like atoms of a non-metal or metalloid to those atoms.", "Electrons between the atoms, as in an electride, count as an atom's unless the density has a maximum there.", "The values leave out spin–orbit coupling."], "structure": {"cell": {"a": 4.496, "c": 10.498}, "sites": [["La", "2g", 0, 0.5, 0.2368], ["Ni", "1a", 0, 0, 0], ["Cu", "1b", 0.5, 0.5, 0], ["Cu", "2g", 0, 0.5, 0.6354], ["Sn", "1c", 0.5, 0.5, 0.5], ["Sn", "1d", 0, 0, 0.5], ["Sn", "2g", 0, 0.5, 0.8795]], "relaxed_in": "r²SCAN", "starting_structure": "a calculated one from the Alexandria database"}, "values": {"mean_charges_e": {"La": 1.52, "Ni": -0.53, "Cu": -0.45, "Sn": -0.29}, "charges_of_unlike_sites_e": {"Cu1": -0.38, "Cu2": -0.48, "Sn1": -0.22, "Sn2": -0.22, "Sn3": -0.36}, "mean_basin_volumes_Å3": {"La": 23.3, "Ni": 16.8, "Cu": 16.9, "Sn": 24.5}}, "ground_state": {"method": "r²SCAN", "program": "our DFT code", "energy_above_hull_meV_per_atom": 27, "magnetic_order": "none"}, "run_times": {"this_property": ["Our DFT code, r²SCAN single point with Bader charges (10 atoms, 432 k-points): 64 s on 4 vCPUs (AMD EPYC)."]}}